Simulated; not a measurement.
{"formula": "BaZrN2", "space_group": "P4/nmm", "property": "point defect", "of": {"defect": "Al on Zr's site"}, "method": {"name": "r²SCAN supercell at one k-point, searched from several starting structures in PBEsol, relaxed in VASP, given its energies by single points in our DFT code, corrected for its size, and set against HSE06's band edges", "program": "VASP 6.6.1 for the supercells' structures, with our DFT code for their energies, our DFT code for the band edges and the permittivity, our DFT code for the search for higher spins, and pydefect 0.10.1 for the correction", "known_error": "Twenty-four acceptors' levels were 0.26 eV from measured ones on average, and mostly too deep; formation energies were 0.5 eV off for Schottky and Frenkel pairs, nearly all in halides, and a like calculation of neutral oxygen vacancies was 0.8 eV off. All those tests but the oxygen vacancies' had VASP's energies for the supercells, and not our DFT code's. For those energies the cells weren't relaxed again in our DFT code, which would usually change the energies only slightly. A capture's relaxation and emission peak are more sensitive to that."}, "notes": ["Charges from +3 to −1 were calculated, in a supercell of 64 atoms whose images lie 11.8 Å apart. There, at one mean-value k-point, away from Γ, VASP relaxed 16 defect structures with PBEsol, and then, with r²SCAN, the best at each charge that the defect held. A relaxation stops, often at its first step in the second functional, once it is predicted to gain under 4 meV more in the first or 8 meV in the second, and that gain is counted. One that runs out of steps may have up to 50 meV left. The size correction (after Kumagai and Oba) uses a static permittivity of 22 to 34 by axis.", "N₂ is taken as no richer than at 1000 K and 1 bar, and all else is at 0 K.", "The remaining notes are on the crystal's structure and ground state.", "The gap in r²SCAN is typically 20 to 30% too narrow, by our tests."], "caution": "Some of these results are doubtful; see the notes after them.", "values": {"host_band_gap_eV": 2.07, "stable_charges": null, "transition_levels": [{"charges": "+3/+1", "above_valence_band_eV": null, "below_conduction_band_eV": null}, {"charges": "+1/0", "above_valence_band_eV": null, "below_conduction_band_eV": null}, {"charges": "0/-1", "above_valence_band_eV": null, "below_conduction_band_eV": null}], "formation_energy_with_fermi_level_at_valence_band_top_eV": {"+3": null, "+2": null, "+1": null, "0": 2.27, "-1": 2.97}, "formation_energy_with_fermi_level_in_mid_gap_eV": 1.94, "growth_for_these_energies": {"favours_the_defect": "most", "chemical_potentials_from_elements_at_0_K_eV": {"Al": -2.23, "Zr": -3.57}, "in_equilibrium_with": ["N₂ gas at 1000 K and 1 bar", "solid AlN from the Materials Project", "solid Ba₃Al₂N₄ from the Materials Project"]}, "unpaired_electrons": {"+3": null, "+1": 0, "0": 1, "-1": 0}, "capture_of_a_carrier": {"charge_before": 0, "captures": "electron", "zero_phonon_line_eV": 1.37, "relaxation_energy_eV": 0.49, "mean_phonon_energy_meV": 43, "huang_rhys_factor": 11.4, "classical_barrier_to_nonradiative_capture_eV": 0.4, "emission_peak_if_radiative_eV": 0.88, "emission_width_at_300_K_eV": 0.41}}, "structure": {"origin_choice": 2, "cell": {"a": 4.17, "c": 8.404}, "sites": [["Ba", "2c", 0.25, 0.25, 0.3481], ["Zr", "2c", 0.25, 0.25, 0.9124], ["N", "2a", 0.75, 0.25, 0], ["N", "2c", 0.25, 0.25, 0.6755]], "relaxed_in": "r²SCAN", "starting_structure": "a calculated one from the Materials Project"}, "ground_state": {"method": "r²SCAN", "program": "our DFT code", "energy_above_hull_meV_per_atom": 0, "magnetic_order": "none"}, "notes_on_the_results": {"notes": ["Aligned by the mean electrostatic potential, HSE06's valence-band top lies 0.48 eV below r²SCAN's, and its conduction-band bottom 0.15 eV above r²SCAN's, whose gap is 1.43 eV with the supercell's settings. Unless it is said below, a deep level stays put while those edges move, so its depth changes by that edge's shift.", "The formation energies and levels are from single points in our DFT code with r²SCAN, at the same k-point, on the structures that VASP relaxed: the perfect cell's and the defect's at charges of +3, +2, +1, 0 and −1, and also as the trapped hole distorts it. The elements' energies are our DFT code's too, as the chemical potentials are. The structures, the spins, the orbitals that decide which states count and the relaxation that follows a capture are VASP's. So are r²SCAN's own gap and band edges above.", "At a charge of −1, it has 5 N at 1.90 to 2.14 Å, where Zr had 5 N at 1.99 to 2.21 Å. At a charge of 0, with one unpaired electron and 70% of the atoms' spin on one N, it has 5 N at 1.93 to 2.11 Å, where Zr had 5 N at 1.99 to 2.21 Å. At a charge of +3, with two unpaired electrons and 74% of the atoms' spin on two N, it has 5 N at 1.85 to 2.33 Å, where Zr had 5 N at 1.99 to 2.21 Å, and lies 0.5 Å off the site, and one N atom has moved 1.5 Å off its site.", "Where a closed shell's last filled and first empty orbitals lay close in energy and were at least partly localised, our DFT code relaxed it in r²SCAN both without spin and as a triplet. For the charge of +3, where they lay 0.43 eV apart, the triplet was then relaxed in VASP too, and there it lies 0.16 eV lower than the closed shell, and so takes its place. No state with opposed spins and no net moment was sought.", "At a charge of 0 the defect can capture an electron from the conduction-band bottom, which frees 1.37 eV. The atoms then move, by 2.1 amu^½ Å in mass-weighted distance, and give 0.49 eV to phonons, so the emission peaks at 0.88 eV. Of that relaxation, 0.20 eV is the correction for the cell's size, mostly for the ions' polarisation beyond it. The motion and its forces are only those within the cell. By the forces that set off that motion, the phonons' mean energy is 43 meV, and so the Huang–Rhys factor is 11. That makes the band 0.34 eV wide at half its height in the cold, and 0.41 eV at 300 K. The two states' parabolas cross 0.40 eV up, which is the classical barrier to capture without light. Any error in HSE06's gap passes into these energies. Stiff modes rule the phonons' mean energy, so the Huang–Rhys factor is a lower bound. In our tests in GaN, this method's emission peaks were 0.15 to 0.9 eV too low.", "The closed shell at a charge of +1 came out unstable beside a stable open one, from whose structure it wasn't started. So a lower form or spin of it may have been missed, and its energy and levels aren't settled.", "These numbers aren't settled, and are only for information. With the Fermi level at the valence-band top, the formation energy came out at 2.77 eV at a charge of +1.", "Its structure at a charge of +1 isn't described here, and may differ by bonds that are broken or made. Each charge's spin was chosen in PBEsol, unless a triplet was run as above, and at a k-point that splits degenerate levels, so a higher one may be the true one. Only the nearest neighbours are listed, so longer bonds may be left out.", "With two or more holes, this defect may have a lower structure than the search found, since the atoms around it can then bond or move in more ways than were tried. So the values that this is likeliest to change aren't given, and the others are for the structures that were found.", "The remaining notes are on the crystal's structure and ground state.", "Learned potentials relaxed some other structures of this formula and put them higher, and DFT didn't calculate them, so one may still be lower."]}, "run_times": {"this_property": ["Our DFT code, r²SCAN single point, 8 runs: from 3 s (8 atoms, 64 k-points) to 1.9 min (64 atoms, 1 k-point, spin-polarised) on 4 vCPUs (Intel Xeon), summing to 7.1 min.", "Our DFT code, HSE06 single point with band energies (8 atoms, 128 k-points, bands at 1 k-point): 24 s on 16 vCPUs (AMD EPYC).", "Our DFT code, r²SCAN single point with band energies, 2 runs (8 atoms, 128 k-points): 4 s (bands at 4 k-points) and 11 s (bands at 18 k-points) on 4 vCPUs (Intel Xeon).", "Our DFT code, r²SCAN DFPT Γ-point phonons, permittivity and Born charges with their ground state (8 atoms, 144 k-points, further k-points of its own for the field's response): 68 s on 4 vCPUs (Intel Xeon 6975P-C).", "pydefect, finite-size charge corrections, 26 runs: 2 to 5 s each on 4 vCPUs, summing to 62 s.", "Our DFT code, r²SCAN relaxation of a supercell's atoms, to compare its spins, 2 runs (64 atoms, 1 k-point): 3.5 min (4 steps) and 4.6 min (spin-polarised, 5 steps) on 4 vCPUs (Intel Xeon).", "Its runs, timed or not, include those on the perfect crystal, and any on an element, but not those behind its hull of competing phases."]}}